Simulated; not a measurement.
{"formula": "Ag4ZrS4", "space_group": "I-42m", "property": "spin–orbit splittings at the band edges", "method": {"name": "r²SCAN with spin–orbit coupling", "program": "dft", "known_error": "In our tests on 11 semiconductors with no atom heavier than tellurium, r²SCAN's split-off energies were typically 5% under the measured ones (in Carrier and Wei, arXiv:cond-mat/0403409), while its gaps are usually too narrow, and its spin splittings have had only one test against measurement (Sakano et al., arXiv:1205.3005)."}, "notes": ["The bands, and so the gap, were made self-consistent with spin–orbit coupling, with no atom moved.", "Coordinates of k are in the reciprocal axes of the conventional cell.", "The remaining notes are on the crystal's structure and ground state.", "r²SCAN puts Cu's and Ag's filled d levels too high, so such a compound's gap is typically 0.6 to 1.1 eV too narrow, and can close."], "values": {"r²SCAN_gap_without_the_coupling_eV": 1.6, "r²SCAN_gap_with_the_coupling_eV": 1.59, "valence_top_at": "near k = (0.48, 0.47, 0.38)", "conduction_bottom_at": "Γ", "valence_spin_splitting_meV": 9, "conduction_spin_splitting_meV": 0, "conduction_spin_splitting_coefficient_α_eV_Å": "under 0.05"}, "structure": {"cell": {"a": 6.127, "c": 11.105}, "sites": [["Ag", "4c", 0, 0.5, 0], ["Ag", "4e", 0, 0, 0.2829], ["Zr", "2a", 0, 0, 0], ["S", "8i", 0.2294, 0.2294, 0.1262]], "relaxed_in": "r²SCAN", "starting_structure": "a calculated one from the Alexandria database"}, "ground_state": {"method": "r²SCAN", "program": "dft", "energy_above_hull_meV_per_atom": 51, "magnetic_order": "none"}, "notes_on_the_results": {"notes": ["Without the coupling, neither edge is a threefold level that lies clear of the other bands, so no split-off energy is given.", "Spins at the valence edge: the band's two branches lie 9.5 meV apart. The edge is a valley away from the k-points at which time reversal makes them meet, so it has no linear coefficient. Of such points the band comes nearest to the edge at the zone-boundary point k = (0.5, 0.5, 0), 3.8 meV lower, near which its branches part by 2αk, with α of 0.13 eV Å along [1 −1 0], 0.07 along [1 1 0], and next to nothing at right angles to both.", "Spins at the conduction edge: the band's two branches lie within 1 meV of each other. Near Γ they have no splitting that is linear in k, or one with a coefficient under 0.05 eV Å."]}, "run_times": {"this_property": ["r²SCAN+SOC single point with band energies (9 atoms, 75 k-points, with a search for the band edges over many further k-points): 40 s on 16 vCPUs (AMD EPYC)."]}}